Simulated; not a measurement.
{"formula": "YMn2CP", "space_group": "Cmcm", "property": "magnetocrystalline anisotropy and orbital moments", "method": {"name": "r²SCAN with spin–orbit coupling, in the projected form, by second variation, summed by tetrahedra, without the spins' canting", "program": "dft", "known_error": "On 20 ferromagnetic metals in our tests, given their measured structures and orders, it had the measured easy direction for 16 and the anisotropy constant within a factor of two for 10, but another order can reverse its sign. r²SCAN has no unique form for spins that can tilt. On 60 random magnets with small cells, in the DFT code but with smearing, older PAW data and coarser k-meshes, the spin–orbit part in its multicollinear form, which we trust less, differed from the projected form's by a median of 21%, and had the other sign for 6."}, "notes": ["The anisotropy is for 0 K, and includes the dipolar energy. We haven't tested the orbital moments against measurements.", "The remaining notes are on the crystal's structure and ground state.", "r²SCAN can give a metal moments that are too large, or that the real one lacks, and can choose the wrong order."], "caution": "The crystal's structure or ground state is in some doubt; see the notes after the results.", "values": {"anisotropy_constant_MJ_per_m3": 0.31, "anisotropy_energy_meV_per_magnetic_atom": 0.067, "easy_axis": "a", "hard_axis": "c", "direction_is_clear_of_the_k_point_error": true, "orbital_moments_μB": {"spins along a": {"Mn": 0.006}, "spins along b": {"Mn": 0.015}}}, "structure": {"cell": {"a": 3.647, "b": 10.941, "c": 7.019}, "sites": [["Y", "4c", 0, 0.4609, 0.25], ["Mn", "8f", 0, 0.1673, 0.0552], ["C", "4a", 0, 0, 0], ["P", "4c", 0, 0.735, 0.25]], "relaxed_in": "r²SCAN", "starting_structure": "a calculated one, made by putting other elements into a structure from the Materials Project or the Crystallography Open Database and relaxing it with the learned potential PET-OMat"}, "ground_state": {"method": "r²SCAN", "program": "dft", "energy_above_hull_meV_per_atom": 67, "magnetic_order": "antiferromagnetic"}, "notes_on_the_results": {"notes": ["In the calculated order, spins are opposed in all of the Mn–Mn pairs at 2.68 Å and in all at 2.73 Å. The real crystal's pattern can be another.", "Spin–orbit coupling is added to the collinear state by second variation. In r²SCAN the spin moments within atomic spheres are Mn ±2.41 μB.", "The easiest direction is a. Spins along b cost 0.067 meV per magnetic atom more, and along c, the hardest, 0.140. The barrier between the first two is K = 0.308 MJ/m³, to within about 0.049 from the k-points and how they are summed.", "In meV per magnetic atom, the energy along b less that along a is made of +0.057 from spin–orbit coupling in second variation with smearing, −0.007 from removing the smearing and +0.018 from the dipolar fields between the atoms (without a sample's shape). Half the change in each element's spin–orbit energy is Y −0.022, Mn +0.078, C +0.001, P +0.000. That splits what two elements cause together equally between them, and would add up to the first part if second order were exact.", "Orbital moments are means over a site's atoms, projected on orthogonalised (Löwdin) atomic orbitals, in second variation, and positive where parallel to the atom's spin.", "The dipolar part is summed over the spin density of the run without spin–orbit coupling. It leaves out each atom's field on itself, taking an atom to be all the points that lie nearest to it. With touching spheres as the atoms, it would be +0.029 meV per magnetic atom, in place of +0.018.", "In its projected form, r²SCAN sees the spin density only along the direction that is being tested, so a tilt of the spins away from that direction has no exchange field. Symmetry lets the spins cant when they lie along some of these directions. The projected form leaves out the energy of that canting, which can exceed the whole anisotropy, and reverse its sign.", "The finest k-mesh has 2,400 points. The directions' energies are summed on it by tetrahedra, which have no smearing but converge more slowly with the k-mesh. The density, the spin and orbital moments and the elements' shares have a Gaussian smearing of 0.1 eV. The PAW data and the cutoff, of 528 eV, are the defaults of the DFT code.", "The remaining notes are on the crystal's structure and ground state.", "The ground state's bands, in r²SCAN, touch or overlap only slightly, and that functional can close a real gap."]}, "run_times": {"this_property": ["r²SCAN single point (10 atoms, 300 k-points, spin-polarised): 34 s on 4 vCPUs (Intel Xeon).", "NumPy and SciPy, dipolar sum over the spin density: 5 s on 4 vCPUs (Intel Xeon).", "r²SCAN single point with force-theorem magnetic anisotropy, continued from the converged state (10 atoms, 300 k-points, 2,400-point k-mesh for the non-self-consistent bands, spin-polarised): 4.2 min on 4 vCPUs (Intel Xeon).", "Together these used 19 vCPU-minutes."]}}